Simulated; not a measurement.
{"formula": "Ba2CaBi2", "space_group": "Ibam", "property": "refractive index and optical absorption", "method": {"name": "r²SCAN+rVV10 by independent particles, moved to HSE06's gap, without excitons, local fields, phonons or spin–orbit coupling", "program": "dft", "known_error": "In our tests on 54 crystals with direct gaps over 1.2 eV, it missed the refractive index measured below the gap by 3% on average, while Abbe numbers were about a quarter too high, and absorption near the edge was often only half the measured."}, "notes": ["If p, d or f levels of Bi form a band edge, spin–orbit coupling mixes them, which can shrink the spread between polarisations.", "The onsets share the error of HSE06's gap. In our tests on 56 compounds of Tl, Pb or Bi, HSE06 without spin–orbit coupling missed the measured gap by 0.5 eV on average, and was usually too wide.", "Coordinates of k are in the reciprocal axes of the conventional cell.", "The remaining notes are on the crystal's structure and ground state.", "The ground state's two gaps alone don't show whether spin–orbit coupling has inverted the bands.", "Without spin–orbit coupling, the gap in r²SCAN+rVV10 of a compound of Pb, Bi or Po can be far wider than the real one, as it is in PbTe and Bi₂Te₃.", "With spin–orbit coupling a gap in r²SCAN+rVV10 is usually too narrow, unless the bands are inverted, so it needn't be nearer the real one than the gap without."], "caution": "Some of these results are doubtful; see the notes after them.", "values": {"refractive_index_at_long_wavelengths": 2.96, "electronic_permittivity": 8.76, "refractive_index_at_589_nm": 3.86, "refractive_index_at_589_nm_by_polarisation": {"along a": 4.17, "along b": 3.61, "along c": 3.82}, "birefringence_at_long_wavelengths": 0.121, "birefringence_at_589_nm": 0.56, "abbe_number": null, "onset_of_direct_absorption_at_1_per_μm_eV": 1.18, "onset_above_band_gap_eV": 0.1, "onset_of_direct_absorption_at_10_per_μm_eV": 2.05, "direct_absorption_at_589_nm_per_μm": 11, "efficiency_of_an_ideal_solar_cell_0.5_μm_thick_by_direct_absorption_percent": 28.9}, "structure": {"cell": {"a": 8.389, "b": 14.121, "c": 7.315}, "sites": [["Ba", "8j", 0.1563, 0.3559, 0], ["Ca", "4a", 0, 0, 0.25], ["Bi", "8j", 0.2393, 0.1128, 0]], "relaxed_in": "r²SCAN+rVV10", "starting_structure": "a calculated one from the Alexandria database"}, "ground_state": {"method": "r²SCAN+rVV10", "program": "dft", "energy_above_hull_meV_per_atom": 28, "magnetic_order": "none"}, "notes_on_the_results": {"notes": ["Every transition is moved up by 0.23 eV, which makes the least direct gap 1.10 eV, as in HSE06. That is also its band gap, to within 0.02 eV.", "The transition across r²SCAN+rVV10's least direct gap, at the zone-boundary point k = (0, 1, 0), is allowed: its Kane energy 2|p|²/m is 1.37 eV, as a mean over polarisations (0.00 along a, 0.00 along b and 4.1 along c).", "Some polarisation reaches 1 per μm at 1.11 eV, and at 1.72 eV all of them do, a spread of 0.61 eV. By axis, it is first reached at 1.72 eV along a, 1.51 eV along b and 1.11 eV along c.", "Up to 8 eV, the mean ε₂, smoothed by 0.1 eV, has peaks of 12 at 2.7 eV and 11 at 4.1 eV.", "Light of 589 nm lies above the direct gap, so the index there is the real part of a complex one, which we haven't tested and which can change fast with the wavelength. The mean index rises by 0.1150 from 656 to 486 nm, for an Abbe number of 25.0, which doesn't count, since the crystal absorbs at or near those wavelengths.", "Sunlight (AM1.5G) offers 44.5 mA/cm² above the band gap of 1.09 eV, of which a film 500 nm thick on a mirror, with no reflection at its front, absorbs 39.7. With only the radiative loss of a perfect absorber with that gap, a film's efficiency would be 28.9%.", "Spin–orbit coupling, which is left out, narrows the least direct gap by 0.33 eV, and may move the onsets by as much. A solar cell's efficiency could be far from this one.", "The remaining notes are on the crystal's structure and ground state.", "Another structure of this formula, one from Alexandria in space group Cmc2_1, lies 26 meV per atom below the crystal."]}, "run_times": {"this_property": ["HSE06 single point with band energies (10 atoms, 32 k-points, bands at 2 k-points): 26 s on 16 vCPUs (AMD EPYC).", "r²SCAN+rVV10 single point with independent-particle optics (10 atoms, 75 k-points, 162 bands, k·p interpolation between the k-points): 1.7 min on 4 vCPUs (AMD EPYC).", "r²SCAN+rVV10 single point with independent-particle optics (10 atoms, 75 k-points, 1 k-point for the optics, 49 empty bands): 50 s on 4 vCPUs (AMD EPYC).", "Together these used 17 vCPU-minutes."]}}